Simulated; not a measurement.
{"formula": "Sc6MnSb2", "space_group": "P-62m", "property": "electric field gradients and quadrupole couplings", "method": {"name": "r²SCAN", "program": "dft", "known_error": "In our tests on 74 crystals, none a known magnet or with a U, 83 quadrupole couplings lay typically 10% from the measured ones, but small ones can be far off, and in four salts with nearly degenerate d orbitals Fe's Mössbauer splittings were mostly 1.6 to 3 times too large."}, "notes": ["The gradients are for atoms at rest. Vzz is the tensor's principal value of largest size. A coupling is the size of eQVzz/h, for the isotope's tabulated quadrupole moment Q (Stone, IAEA, INDC(NDS)-0833, 2021). A site's number counts its element's sites in the structure's order.", "Spin–orbit coupling is left out, which can move the gradients at and beside Sb. In our tests it moved some heavy elements' by next to nothing, and Bi's in Bi₂Se₃ by over half.", "The gradients are those of the magnetic state, whose order, uneven filling of the orbitals or slight distortion can give a site a gradient or an asymmetry that the structure's symmetry forbids. Where it makes a site's atoms differ, the largest is given. An NQR line leaves out the hyperfine field of that order, which would split it.", "The remaining notes are on the crystal's structure and ground state.", "r²SCAN can give a metal moments that are too large, or that the real one lacks, and can choose the wrong order."], "caution": "Some of these results are doubtful; see the notes after them.", "values": {"sites": {"Sc1": {"Vzz_1e21_V_per_m2": -2.64, "asymmetry": 0.2, "isotope": "45Sc", "quadrupole_coupling_size_MHz": 14.0, "highest_NQR_line_MHz": 3.0}, "Sc2": {"Vzz_1e21_V_per_m2": 1.22, "asymmetry": 0.51, "isotope": "45Sc", "quadrupole_coupling_size_MHz": 6.48, "highest_NQR_line_MHz": 1.35}, "Mn": {"Vzz_1e21_V_per_m2": 0.58, "asymmetry": 0.0, "isotope": "55Mn", "quadrupole_coupling_size_MHz": 4.61, "highest_NQR_line_MHz": 1.38}, "Sb": {"Vzz_1e21_V_per_m2": 1.58, "asymmetry": 0.0, "Vzz_axis": "along c", "isotope": "121Sb", "quadrupole_coupling_size_MHz": 20.8, "highest_NQR_line_MHz": 6.24}}}, "structure": {"cell": {"a": 7.59, "c": 4.122}, "sites": [["Sc", "3f", 0.4004, 0, 0], ["Sc", "3g", 0.7629, 0, 0.5], ["Mn", "1a", 0, 0, 0], ["Sb", "2d", "1/3", "2/3", 0.5]], "relaxed_in": "r²SCAN", "starting_structure": "a calculated one, made by putting other elements into a structure from the Materials Project or the Crystallography Open Database and relaxing it with the learned potential PET-OMat"}, "ground_state": {"method": "r²SCAN", "program": "dft", "energy_above_hull_meV_per_atom": 0, "magnetic_order": "ferrimagnetic"}, "notes_on_the_results": {"notes": ["By Löwdin's projections, Sb's p orbital along the axis of Vzz holds 1.39 electrons, and the two across it 1.40 each on average. These counts move charge from anions to cations, so they compare only between sites with like neighbours, and to about 0.03 electron. In our tests an imbalance of under 0.2 electron followed the gradient poorly.", "At Sc1, Sc2 and Mn, a coarser mesh of k-points may change the gradient by up to a quarter, or by 0.04 × 10²¹ V/m² where it is small."]}, "run_times": {"this_property": ["r²SCAN single point with electric field gradients, 2 runs (9 atoms, spin-polarised): 63 s (1,296 k-points) and 1.7 min (2,420 k-points) on 16 vCPUs (AMD EPYC).", "r²SCAN single point (9 atoms, 588 k-points, spin-polarised): 1.9 min on 4 vCPUs (AMD EPYC).", "Together these used 52 vCPU-minutes."]}}